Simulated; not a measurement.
{"material": "amorphous SiO₂/largely crystalline HfO₂ with an oxide layer of 50% Ge and 50% La, at 3.6×10¹⁴ cations/cm²", "family": "thinner and thicker dipole layers between amorphous silica and largely crystalline hafnia", "design": {"dopant": "La", "codopant": "Ge", "share": 50, "cations": 4}, "added_cations_1e14_per_cm2": {"Ge": 1.81, "La": 1.81}, "method": "Learned potentials made this structure. NEP89 quenched the two films, and PET-MAD relaxed them, and then, with every mass set to 25 u, melted the middle of the stack at 5000 K, held it at 3200 K for 4.5 ps, cooled it to 1400 K in 9 ps and then to 100 K, and relaxed it. r²SCAN at 500 eV (PAW, Γ point, dipole correction) then relaxed it for up to 12 steps, towards 0.12 eV/Å. Atoms tagged 0 stayed where the potentials put them, and those tagged 2 moved as one body. The undoped stacks' and crystalline oxides' values were calculated beforehand in the DFT code, with the same PAW files. A threshold shift is the vacuum step of a blank, which is the same stack with a layer of HfO₂, less this stack's. The blank's layer has as many cations as this one. What HSE06 adds to the blank is taken from a blank with eight. No cell was tested for whether bonds still join the silica to the hafnia.", "check_against_measurements": "At this dose the method failed its check. With La, Al and Y, mean shifts from the blank were 0.165 V off, where predicting no shift gives 0.166, though the three came out in the measured order. From the stack with no layer, which wasn't the check's zero, they were 0.05 V off. The measured values were interpolated or scaled from other doses, and the other elements and quantities are unchecked at this one. No measured shift was compared for Ge. Measured with La alone, in other stacks: −55 mV for each 10¹⁴/cm² (Suarez-Segovia et al., IEEE Electron Device Letters), and −0.35 V from a cap of unknown dose (Sato et al., VLSI Symposium 2008).", "limits": "There is no silicon channel, gate metal or fixed charge, and the layer was put at the interface by hand. The potentials have no explicit long-range electrostatics. PET-MAD's energies favour large dipoles more than r²SCAN's do, so it probably exaggerates differences between layers. The slab's free faces can set its gap. The melt's height is fixed by an assumed volume for each oxide, which the added thickness mostly repeats.", "note": "This is one small glass. Its step scatters from glass to glass by 0.6 to 1.2 V, depending on the layer, so only the mean of many is a prediction. A state's shares are as the DFT code divides it among the atoms, and another division would give other shares.", "zero_of_the_shifts": "The blank only adds HfO₂ to HfO₂, which should shift nothing, yet its vacuum step lies 0.21 ± 0.05 V from that of the stack with no layer, for an unknown cause. So the zero of these shifts is unsure by about that much, and those from the blank were mostly more negative than the measured ones.", "threshold_shift_of_all_cells_V": {"mean": -0.225, "standard_error": 0.069, "cells": 127, "mean_from_the_stack_with_no_layer": -0.007}, "r2SCAN": {"vacuum_step_hafnia_less_silica_eV": -1.873, "slab_gap_eV": 4.217, "highest_filled_state_shares": {"O": 0.96, "Si": 0.02, "Hf": 0.01, "Ge": 0.0, "La": 0.01}, "lowest_empty_state_shares": {"O": 0.4, "Si": 0.0, "Hf": 0.6, "Ge": 0.0, "La": 0.0}, "threshold_shift_V": 1.548, "largest_force_left_eV_per_angstrom": 0.119, "dopants": {"Ge": {"effective_coordination_number": 4.4, "oxygen_bond_angstrom": 1.793, "share_of_its_oxygens_on_Si": 0.33, "share_of_its_oxygens_on_Hf": 0.56}, "La": {"effective_coordination_number": 4.53, "oxygen_bond_angstrom": 2.403, "share_of_its_oxygens_on_Si": 0.33, "share_of_its_oxygens_on_Hf": 0.67}}, "Si_O_Si_bridges": 43, "oxygens_on_one_Si": 10, "O_O_bonds": 0}, "structure_from_the_learned_potentials": {"cell_angstrom": [10.5, 10.5, 28.0], "elements": "O Si O O O O Si O O O Si O O O Si O O Si O Si O Si O O O Si O Si Si O Si Si O O O O Si O O O O O Si O O O O O Si Si Si Si O O O O O O O O Si O O Si Si Si O O Si O Si O Hf O O O Hf Hf Hf O O O Hf Hf O O O Hf Hf O O Hf O O O O Hf O O Hf Hf Hf O O O O O O Hf O Hf O O O O O Hf O Hf Hf O Hf O Hf O O O O O O Hf O Hf O O O O O Hf Hf O O O O O Ge O O La O O O La O Ge", "tags": "10101111011001011011101010001011110111000010000100101010010000010110110022222221112212211212111112211222112221112121212121212121221122121211121111111111111", "positions_angstrom": [[8.25, 0.639, 14.419], [9.276, 6.598, 8.801], [1.34, 10.043, 10.176], [2.996, 5.014, 5.084], [5.6, 4.938, 12.538], [8.324, 5.094, 12.459], [1.77, 9.371, 13.492], [8.644, 8.325, 15.423], [1.563, 6.036, 6.815], [8.938, 6.448, 10.353], [0.41, 0.255, 11.299], [9.256, 2.443, 7.369], [2.486, 1.594, 8.809], [9.08, 7.636, 12.848], [8.118, 1.306, 7.258], [7.816, 3.194, 10.515], [4.302, 7.06, 11.668], [5.619, 5.34, 8.355], [3.439, 0.749, 11.16], [2.743, 0.303, 9.79], [8.958, 2.563, 12.827], [3.418, 9.474, 7.338], [1.973, 3.124, 10.997], [8.483, 7.932, 8.283], [3.786, 3.122, 12.607], [4.455, 5.193, 5.787], [5.246, 6.572, 5.425], [1.819, 4.564, 6.152], [4.459, 1.769, 11.908], [4.248, 5.209, 7.445], [2.31, 3.843, 12.413], [0.594, 3.104, 10.198], [2.279, 5.427, 11.958], [10.156, 4.142, 10.994], [0.328, 7.123, 8.748], [6.828, 7.079, 11.617], [9.731, 7.737, 14.342], [3.489, 6.04, 14.083], [0.644, 3.569, 8.656], [4.739, 2.2, 7.501], [10.146, 8.079, 6.374], [4.772, 8.794, 6.762], [8.351, 6.6, 11.842], [6.522, 4.073, 7.836], [7.016, 1.912, 6.224], [3.622, 9.763, 8.941], [6.17, 6.789, 7.883], [7.304, 0.734, 11.382], [5.922, 2.996, 6.745], [5.887, 7.631, 6.51], [6.974, 1.827, 10.216], [8.675, 8.676, 6.857], [9.545, 10.197, 11.936], [8.685, 10.321, 6.906], [10.485, 1.628, 10.529], [0.257, 4.085, 6.049], [2.465, 3.141, 6.673], [2.191, 8.036, 12.688], [2.119, 8.528, 7.191], [7.323, 1.287, 8.672], [10.026, 3.853, 7.502], [3.101, 0.407, 6.605], [5.366, 3.873, 5.485], [5.57, 6.089, 11.411], [0.922, 7.451, 7.254], [8.777, 3.736, 11.715], [5.435, 2.186, 10.645], [9.201, 5.213, 7.902], [3.058, 6.673, 12.608], [5.473, 5.387, 9.947], [3.167, 1.871, 7.353], [7.318, 8.254, 6.02], [9.692, 2.397, 21.386], [8.338, 9.4, 22.847], [3.087, 5.896, 22.857], [8.337, 5.896, 22.848], [9.705, 5.895, 21.38], [7.036, 4.144, 22.486], [9.705, 9.398, 21.378], [2.06, 5.78, 18.363], [1.352, 0.175, 12.654], [5.646, 9.408, 15.152], [1.79, 7.646, 22.486], [7.042, 7.647, 22.478], [4.213, 4.77, 16.778], [8.279, 0.66, 20.896], [5.888, 2.398, 22.914], [5.543, 3.112, 17.273], [9.279, 9.294, 17.416], [3.029, 4.139, 20.905], [0.062, 3.954, 17.028], [1.783, 0.648, 22.494], [5.357, 9.501, 19.303], [2.814, 7.391, 16.538], [8.258, 0.532, 17.805], [10.114, 5.81, 19.295], [1.881, 9.255, 16.454], [0.635, 2.397, 22.916], [5.558, 4.144, 21.102], [4.678, 0.58, 15.167], [8.192, 4.125, 18.737], [4.453, 5.897, 21.384], [0.309, 4.144, 21.103], [5.897, 5.902, 22.906], [6.334, 6.114, 14.99], [3.228, 0.376, 16.787], [3.042, 7.649, 20.902], [5.557, 0.651, 21.102], [4.441, 2.398, 21.393], [5.811, 1.108, 16.968], [2.898, 0.768, 18.739], [7.226, 5.802, 18.919], [5.898, 9.395, 22.908], [5.276, 7.311, 17.246], [5.568, 7.648, 21.09], [2.115, 9.273, 18.568], [7.036, 0.649, 22.485], [1.816, 2.319, 18.654], [4.452, 9.398, 21.386], [5.06, 4.783, 14.403], [3.079, 2.4, 22.874], [6.242, 7.483, 19.028], [8.28, 4.138, 20.897], [0.867, 4.035, 18.836], [0.646, 5.9, 22.91], [10.254, 6.291, 14.712], [3.086, 9.4, 22.858], [4.526, 1.928, 19.033], [0.309, 0.651, 21.103], [3.028, 0.66, 20.907], [6.614, 7.881, 15.818], [0.319, 7.885, 17.148], [1.784, 4.144, 22.493], [8.329, 2.398, 22.865], [9.924, 9.025, 19.274], [0.32, 7.647, 21.093], [5.089, 2.875, 15.288], [8.292, 7.649, 20.892], [6.511, 0.689, 18.872], [0.957, 7.547, 18.986], [6.813, 2.695, 19.069], [0.645, 9.394, 22.909], [7.451, 3.637, 16.86], [2.846, 9.833, 14.615], [4.983, 0.996, 13.232], [8.427, 0.845, 12.721], [0.2, 0.031, 16.58], [0.534, 8.808, 14.455], [1.433, 5.263, 15.547], [9.713, 2.845, 19.269], [4.533, 6.221, 19.265], [1.542, 3.71, 13.811], [9.204, 1.925, 16.094], [7.447, 8.42, 17.676], [3.772, 6.296, 17.627]]}, "structure_after_r2SCAN": {"cell_angstrom": [10.5, 10.5, 28.0], "elements": "O Si O O O O Si O O O Si O O O Si O O Si O Si O Si O O O Si O Si Si O Si Si O O O O Si O O O O O Si O O O O O Si Si Si Si O O O O O O O O Si O O Si Si Si O O Si O Si O Hf O O O Hf Hf Hf O O O Hf Hf O O O Hf Hf O O Hf O O O O Hf O O Hf Hf Hf O O O O O O Hf O Hf O O O O O Hf O Hf Hf O Hf O Hf O O O O O O Hf O Hf O O O O O Hf Hf O O O O O Ge O O La O O O La O Ge", "tags": "10101111011001011011101010001011110111000010000100101010010000010110110022222221112212211212111112211222112221112121212121212121221122121211121111111111111", "positions_angstrom": [[8.199, 0.475, 14.307], [9.276, 6.598, 8.801], [1.296, 10.025, 10.076], [2.996, 5.014, 5.084], [5.588, 4.853, 12.466], [8.308, 5.043, 12.463], [1.741, 9.288, 13.321], [8.619, 8.241, 15.258], [1.563, 6.036, 6.815], [8.903, 6.357, 10.319], [0.329, 0.203, 11.184], [9.256, 2.443, 7.369], [2.486, 1.594, 8.809], [9.103, 7.607, 12.706], [8.118, 1.306, 7.258], [7.765, 3.169, 10.531], [4.278, 6.986, 11.596], [5.619, 5.34, 8.355], [3.396, 0.69, 11.156], [2.716, 0.288, 9.766], [8.898, 2.469, 12.815], [3.418, 9.474, 7.338], [1.917, 2.994, 10.98], [8.483, 7.932, 8.283], [3.769, 3.068, 12.556], [4.455, 5.193, 5.787], [5.246, 6.572, 5.425], [1.819, 4.564, 6.152], [4.443, 1.723, 11.842], [4.248, 5.209, 7.445], [2.282, 3.76, 12.353], [0.546, 3.049, 10.175], [2.24, 5.33, 11.853], [10.133, 4.068, 11.017], [0.328, 7.123, 8.748], [6.807, 7.03, 11.6], [9.721, 7.654, 14.204], [3.443, 5.975, 13.964], [0.644, 3.569, 8.656], [4.739, 2.2, 7.501], [10.146, 8.079, 6.374], [4.772, 8.794, 6.762], [8.324, 6.529, 11.8], [6.522, 4.073, 7.836], [7.016, 1.912, 6.224], [3.622, 9.763, 8.941], [6.17, 6.789, 7.883], [7.225, 0.684, 11.314], [5.922, 2.996, 6.745], [5.887, 7.631, 6.51], [6.927, 1.815, 10.186], [8.675, 8.676, 6.857], [9.465, 10.115, 11.786], [8.685, 10.321, 6.906], [10.388, 1.582, 10.434], [0.257, 4.085, 6.049], [2.465, 3.141, 6.673], [2.134, 7.958, 12.5], [2.119, 8.528, 7.191], [7.323, 1.287, 8.672], [10.026, 3.853, 7.502], [3.101, 0.407, 6.605], [5.366, 3.873, 5.485], [5.559, 6.032, 11.383], [0.922, 7.451, 7.254], [8.743, 3.675, 11.725], [5.376, 2.157, 10.561], [9.201, 5.213, 7.902], [3.008, 6.592, 12.489], [5.472, 5.337, 9.93], [3.167, 1.871, 7.353], [7.318, 8.254, 6.02], [9.614, 2.306, 21.155], [8.259, 9.31, 22.616], [3.009, 5.806, 22.626], [8.259, 5.806, 22.617], [9.627, 5.805, 21.148], [6.958, 4.054, 22.255], [9.627, 9.308, 21.147], [2.01, 5.673, 18.144], [1.254, 0.11, 12.55], [5.617, 9.288, 14.962], [1.712, 7.556, 22.256], [6.964, 7.557, 22.247], [4.161, 4.688, 16.574], [8.201, 0.57, 20.665], [5.809, 2.308, 22.684], [5.48, 2.995, 17.121], [9.23, 9.218, 17.199], [2.951, 4.049, 20.674], [-0.032, 3.897, 16.865], [1.704, 0.558, 22.263], [5.326, 9.41, 19.096], [2.766, 7.318, 16.362], [8.231, 0.441, 17.606], [10.062, 5.729, 19.081], [1.846, 9.18, 16.256], [0.557, 2.306, 22.685], [5.48, 4.054, 20.871], [4.674, 0.477, 15.024], [8.157, 4.045, 18.491], [4.375, 5.807, 21.153], [0.231, 4.054, 20.872], [5.819, 5.812, 22.675], [6.31, 5.986, 14.867], [3.188, 0.301, 16.589], [2.963, 7.559, 20.671], [5.479, 0.56, 20.871], [4.362, 2.308, 21.162], [5.777, 0.993, 16.803], [2.836, 0.692, 18.517], [7.188, 5.715, 18.698], [5.82, 9.305, 22.677], [5.226, 7.234, 17.046], [5.49, 7.558, 20.859], [2.066, 9.202, 18.377], [6.958, 0.559, 22.254], [1.759, 2.247, 18.423], [4.374, 9.308, 21.155], [4.993, 4.678, 14.309], [3.0, 2.309, 22.644], [6.198, 7.397, 18.818], [8.202, 4.048, 20.666], [0.812, 3.953, 18.658], [0.568, 5.81, 22.679], [10.186, 6.19, 14.563], [3.008, 9.31, 22.627], [4.458, 1.867, 18.832], [0.231, 0.561, 20.872], [2.95, 0.57, 20.676], [6.586, 7.773, 15.628], [0.282, 7.806, 16.945], [1.706, 4.054, 22.262], [8.251, 2.308, 22.634], [9.87, 8.94, 19.058], [0.241, 7.557, 20.862], [5.024, 2.756, 15.159], [8.214, 7.559, 20.662], [6.51, 0.593, 18.684], [0.905, 7.47, 18.773], [6.779, 2.592, 18.86], [0.567, 9.304, 22.678], [7.392, 3.523, 16.657], [2.833, 9.735, 14.426], [5.034, 0.945, 13.122], [8.365, 0.741, 12.624], [0.173, -0.051, 16.385], [0.535, 8.699, 14.312], [1.384, 5.211, 15.423], [9.658, 2.752, 19.063], [4.481, 6.131, 19.055], [1.514, 3.614, 13.746], [9.2, 1.864, 15.881], [7.399, 8.339, 17.484], [3.73, 6.216, 17.425]]}, "run_times": ["melt and quench of 2 cells with the learned potential PET-MAD, 64 runs (155 atoms): 2,180 to 5,433 s each on 4 vCPUs (AMD EPYC, Intel Xeon).", "r²SCAN relaxation, 128 runs (155 atoms): 104 to 811 s each on 16 vCPUs (AMD EPYC, Intel Xeon).", "HSE06 single point, 4 runs (155 atoms): 494 to 588 s each on 16 vCPUs (AMD EPYC)."]}